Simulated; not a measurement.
{"formula": "Ta5Cr4Fe", "space_group": "P4/mmm", "property": "altermagnetism and spin splitting", "method": {"name": "r²SCAN", "program": "dft", "known_error": "Its classing of a given order agreed with a second analysis for all 137 antiferromagnets in our tests, so it is as sure as the calculated order and structure."}, "notes": ["The values leave out spin–orbit coupling.", "The remaining notes are on the crystal's structure and ground state.", "r²SCAN puts the magnetic metals Cr, Fe and Co too low in energy beside many of their compounds, so one that has been made can seem unstable, most of all where that element is among its competing phases.", "r²SCAN can give a metal moments that are too large, or that the real one lacks, and can choose the wrong order."], "caution": "The crystal's structure or ground state is in some doubt; see the notes after the results.", "structure": {"cell": {"a": 3.081, "c": 15.47}, "sites": [["Ta", "1a", 0, 0, 0], ["Ta", "2g", 0, 0, 0.2022], ["Ta", "2g", 0, 0, 0.4015], ["Cr", "2h", 0.5, 0.5, 0.1013], ["Cr", "2h", 0.5, 0.5, 0.3021], ["Fe", "1d", 0.5, 0.5, 0.5]], "relaxed_in": "r²SCAN", "starting_structure": "a calculated one from the Alexandria database"}, "values": {"is_altermagnet": false, "largest_spin_moment_within_a_sphere_μB": 1.26}, "ground_state": {"method": "r²SCAN", "program": "dft", "energy_above_hull_meV_per_atom": 66, "magnetic_order": "antiferromagnetic", "kind_of_order_is_decided_in_this_method": false}, "notes_on_the_results": {"notes": ["In the calculated order, spins are opposed in all of the Cr2–Fe pairs at 3.06 Å and in none of the Cr1–Cr1 pairs at 3.08 Å. An element's sites are numbered as they come in the structure. The real crystal's pattern can be another.", "It isn't an altermagnet, since a translation takes one spin's atoms to the other's, which makes the two spins' bands the same at every k-point. None of the orders that were searched is one.", "The remaining notes are on the crystal's structure and ground state.", "The magnetic order is undecided, since the lowest states are too close to rank with confidence."]}}